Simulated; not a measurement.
{"formula": "AsSeI", "space_group": "P2_1/c", "property": "orbital make-up of the electronic states", "method": {"name": "r²SCAN+rVV10, with Löwdin's projections of the states", "program": "our DFT code", "known_error": "In our tests on 61 crystals, our DFT code and VASP agreed within 0.05 eV on a centre and 1 point on a share nine times in ten, but another choice of orbitals often changes a share by 10 to 60% of itself, and typically moves a centre by 0.1 eV, or by 0.3 for an early metal's d and 0.7 for a metal's p."}, "notes": ["Our DFT code projects the states on free atoms' orbitals, made orthogonal by Löwdin's method, and our own script averages over energy, so counts and shares are approximate.", "A shell's centre is the mean energy of the middle 80% of its filled states, over all its element's atoms, and its marks are the means around their 10% and 90% points. Its count includes its share of the bonds, so a formally empty shell has one too.", "Energies are from the valence-band top, and states are counted down to −17 eV. A shell may have gaps between its marks, so its centre is a mean and needn't be a level. Weight in a distant band can pull a mark far out, and the centre too.", "The shares of the highest filled and the lowest empty state are means over any states that are degenerate with them. Those within 0.3 eV can differ, since a flatter band nearby can outweigh that state.", "The rest of the states lies in shells that aren't named, such as most elements' outer s, or in no orbital, as between the atoms.", "These states are calculated without spin–orbit coupling, which would split I 5p and Se 4p.", "The remaining notes are on the crystal's structure and ground state.", "The gap in r²SCAN+rVV10 is typically 20 to 30% too narrow, by our tests."], "structure": {"cell": {"a": 8.898, "b": 4.096, "c": 12.991, "beta": 130.44}, "sites": [["As", "4e", 0.2206, 0.1267, 0.3615], ["Se", "4e", 0.0882, 0.5453, 0.1852], ["I", "4e", 0.3588, -0.003, 0.0809]], "relaxed_in": "r²SCAN+rVV10", "starting_structure": "a measured one from the Crystallography Open Database"}, "values": {"filled_shells": {"As 4s": {"electrons_per_atom": 1.9, "centre_eV": -10.15, "lower_mark_eV": -14.5, "upper_mark_eV": -2.8}, "As 4p": {"electrons_per_atom": 2.8, "centre_eV": null, "lower_mark_eV": null, "upper_mark_eV": -1.4}, "Se 4p": {"electrons_per_atom": 4.2, "centre_eV": -2.6, "lower_mark_eV": null, "upper_mark_eV": -0.5}, "I 5p": {"electrons_per_atom": 5.2, "centre_eV": -1.84, "lower_mark_eV": -4.2, "upper_mark_eV": -0.6}}, "shares_within_0.3_eV_of_the_valence_band_top_percent": {"Se 4p": 48, "I 5p": 36, "As 4p": 9, "As 4s": 5, "the rest": 2}, "shares_within_0.3_eV_of_the_conduction_band_bottom_percent": {"As 4p": 56, "I 5p": 23, "Se 4p": 11, "As 4s": 1, "the rest": 9}, "shares_of_the_highest_filled_state_percent": {"Se 4p": 49, "I 5p": 36, "As 4p": 11, "As 4s": 3, "the rest": 2}, "shares_of_the_lowest_empty_state_percent": {"As 4p": 55, "I 5p": 21, "Se 4p": 6, "As 4s": 3, "the rest": 16}}, "ground_state": {"method": "r²SCAN+rVV10", "program": "our DFT code", "energy_above_hull_meV_per_atom": 0, "magnetic_order": "none"}, "notes_on_the_results": {"notes": ["Part of As 4p lies far down, among the s bands, which pull its lower mark down to −10.2 eV, and can pull its centre too, which comes out at −3.89 eV, so neither is given as a value.", "Part of Se 4p lies far down, among the s bands, which pull its lower mark down to −6.5 eV, so that isn't given as a value."]}, "run_times": {"this_property": ["Our DFT code, r²SCAN+rVV10 single point with density of states (12 atoms, 54 k-points, 588-point k-mesh for the density of states): 49 s on 16 vCPUs (AMD EPYC)."]}}